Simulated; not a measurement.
{"formula": "Ba2Cu2Ga", "space_group": "Immm", "property": "optical response and colour of a metal", "method": {"name": "r²SCAN", "program": "dft", "known_error": "In our tests on 21 metals, its reflectance near 633 nm missed the measured one by 4 percentage points in the median, but by 19 to 28 in copper, TiN and AuAl₂, and in an earlier test by 38 in VN."}, "notes": ["The spectrum is that of independent particles, without local fields or spin–orbit coupling. The free electrons' damping isn't calculated, but taken as 0.1 eV. The transitions between bands are smeared by 0.1 eV, and their lifetimes, which would smooth peaks and dips, are left out.", "A reflectance is a flat surface's at normal incidence, and the colour is that of its mirror reflection in daylight. They and ε are means over polarisations. The film is free-standing and has that mean ε, and the sunlight is AM1.5G. The sphere is far smaller than the wavelength, and a value for a range is a mean over photon energy. The dip is the lowest clear local minimum from 390 to 750 nm, and its place is only rough.", "r²SCAN puts the filled d bands of Cu too high, so any transitions from them begin too low, in a true metal by some tenths of an eV.", "The lowest plasmon is taken as the first energy at which ε₁ rises through zero with an ε₂ under 2, or under 5 if that zero is sharp. The strongest peak of energy loss can lie far higher. Over 8 eV ε₁ often grazes zero, so the plasmon can be many eV wide, and another zero could have counted. Its energy hasn't been tested against measurement."], "caution": "The crystal's structure or ground state is in some doubt; see the notes after the results.", "values": {"unscreened_plasma_energy_of_free_electrons_eV": 3.27, "least_unscreened_plasma_energy_over_polarisations_eV": 2.51, "polarisation_of_plasmon_and_onset": "along a", "lowest_plasmon_eV": 9.03, "interband_onset_eV": null, "reflectance_percent": {"450 nm": 46, "550 nm": 56, "633 nm": 55, "650 nm": 55}, "permittivity_at_633_nm": {"ε1": -3.5, "ε2": 13}, "dip_in_reflectance": {"wavelength_nm": 400, "reflectance_percent": 42}, "interband_ε2": {"0.5 eV": 44, "0.75 eV": 33, "1 eV": 31, "1.25 eV": 22, "1.5 eV": 22, "2 eV": 13, "3 eV": 7.4, "5 eV": 4.7}, "plasmonic_quality_−ε1/ε2_at_633_nm": 0.27, "colour_CIELAB": {"L*": 79, "a*": -3, "b*": 9, "C*": 10}, "sunlight_absorbed_by_an_opaque_piece_percent": 44, "daylight_through_a_10_nm_film_percent": 36, "width_of_hyperbolic_range_eV": 0.0, "absorption_of_a_small_sphere_in_water_um2_per_um3": {"400 to 700 nm": 24, "700 to 1350 nm": 6.0}, "mean_interband_ε2_from_800_to_2500_nm": 29}, "structure": {"cell": {"a": 4.395, "b": 6.24, "c": 10.027}, "sites": [["Ba", "4i", 0, 0, 0.3198], ["Cu", "4g", 0, 0.1933, 0], ["Ga", "2b", 0, 0.5, 0.5]], "relaxed_in": "r²SCAN", "starting_structure": "a calculated one from the Alexandria database"}, "ground_state": {"method": "r²SCAN", "program": "dft", "energy_above_hull_meV_per_atom": 54, "magnetic_order": "none"}, "notes_on_the_results": {"notes": ["The free electrons' plasma energy is 3.27 eV (4.0 along a, 3.1 along b and 2.5 along c). The plasmon is given for light polarised along a, where the crystal conducts best. That polarisation's ε₁ first rises through zero at 2.82 eV, but with an ε₂ of 5.4 that is too damped to count as a plasmon. The lowest zero that is sharp, or has little loss, is the plasmon at 9.03 eV.", "For light polarised along a, the ε₂ of the transitions between bands is already over 1 at 0.3 eV, the lowest energy that is looked at, so no onset is given. A clear window, in which it stays under 1 just above the plasmon, is looked for only where the plasmon lies under 5 eV.", "At 633 nm, by axis, ε is −11 + 11i along a, −6.2 + 19i along b and 7.0 + 9.7i along c. Depending on the polarisation, it reflects 70% along a, 60% along b and 36% along c, a contrast of 35 points by the unrounded values.", "The absorption of a small sphere of it in water has no strong, clear peak between 0.5 and 5 eV, but rises to 101 μm² per μm³ by 5 eV. The sphere's plasmon needs ε₁ near −3.5 and a small ε₂.", "From 0.59 eV to 3.56 eV, ε₁ is negative for one polarisation and positive for another, and that is the widest of several such stretches. But to count as hyperbolic it has to be larger in size than ε₂ in both, and no such range is 0.05 eV wide. Within that stretch it comes nearest at 1.96 eV, where ε is −11 + 11i along a, −6.2 + 19i along b and 7.0 + 9.7i along c.", "The remaining notes are on the crystal's structure and ground state.", "Another structure of this formula, one from Alexandria in space group R-3m, lies 24 meV per atom below the crystal."]}, "run_times": {"this_property": ["r²SCAN single point with independent-particle optics (5 atoms, 480 k-points, 240-point k-mesh for the optics, 86 bands, k·p interpolation between the k-points): 70 s on 4 vCPUs (AMD EPYC)."]}}